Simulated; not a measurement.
{"formula": "Mg2ZrIr", "space_group": "F-43m", "property": "orbital make-up of the electronic states", "method": {"name": "r²SCAN, with Löwdin's projections of the states", "program": "our DFT code", "known_error": "In our tests on 61 crystals, our DFT code and VASP agreed within 0.05 eV on a centre and 1 point on a share nine times in ten, but another choice of orbitals often changes a share by 10 to 60% of itself, and typically moves a centre by 0.1 eV, or by 0.3 for an early metal's d and 0.7 for a metal's p."}, "notes": ["Our DFT code projects the states on free atoms' orbitals, made orthogonal by Löwdin's method, and our own script averages over energy, so counts and shares are approximate.", "A shell's centre is the mean energy of the middle 80% of its filled states, over all its element's atoms, and its marks are the means around their 10% and 90% points. Its count includes its share of the bonds, so a formally empty shell has one too.", "Energies are from the Fermi level, and states are counted down to −12 eV, or −17 for Zr 4d. A shell may have gaps between its marks, so its centre is a mean and needn't be a level. Weight in a distant band can pull a mark far out, and the centre too.", "Densities of states are of both spins, and are converged to about 5%, except beside narrow peaks and in dips. Those at the Fermi level are averaged over about 0.1 eV, so beside a steep edge they take in its tail.", "The rest of the states lies in shells that aren't named, such as most elements' outer s, or in no orbital, as between the atoms. Most metals' empty p shells aren't projected on, so their neighbours' counts and shares take in part of that weight.", "These states are calculated without spin–orbit coupling, which would split Ir 5d."], "caution": "The crystal's structure or ground state is in some doubt; see the notes after the results.", "structure": {"cell": {"a": 6.577}, "sites": [["Mg", "4a", 0, 0, 0], ["Mg", "4c", 0.25, 0.25, 0.25], ["Zr", "4b", 0.5, 0.5, 0.5], ["Ir", "4d", 0.75, 0.75, 0.75]], "relaxed_in": "r²SCAN", "starting_structure": "a calculated one from the Open Quantum Materials Database"}, "values": {"filled_shells": {"Zr 4d": {"electrons_per_atom": 3.6, "centre_eV": -1.92, "lower_mark_eV": -4.0, "upper_mark_eV": -0.2}, "Ir 5d": {"electrons_per_atom": 8.2, "centre_eV": -2.53, "lower_mark_eV": -3.7, "upper_mark_eV": -1.5}}, "states_at_the_fermi_level_per_eV_per_atom": 1.3, "mean_states_per_eV_per_atom_in_ranges_from_the_fermi_level": {"−1.5 to 0 eV": 0.53, "−0.3 to 0 eV": 0.93, "0 to 0.3 eV": 0.8, "0 to 1.5 eV": 0.21}, "shares_at_the_fermi_level_percent": {"Zr 4d": 48, "Ir 5d": 16, "the rest": 37}, "states_at_the_fermi_level_per_eV_per_atom_of_its_element": {"Zr 4d": 2.48, "Ir 5d": 0.81}}, "ground_state": {"method": "r²SCAN", "program": "our DFT code", "energy_above_hull_meV_per_atom": 87, "magnetic_order": "ferromagnetic", "kind_of_order_is_decided_in_this_method": false}, "notes_on_the_results": {"notes": ["Within 1.5 eV of the Fermi level the density of states, per eV and atom and averaged over about 0.1 eV, is highest (1.30) at the Fermi level. It stays above half of that from −0.68 to +0.18 eV. Unaveraged, it is under 0.002, as in a gap or a very light band, from about +0.43 to +1.03 eV.", "The remaining notes are on the crystal's structure and ground state.", "The magnetic order is undecided, since the lowest states are too close to rank with confidence. DFT often gives a metal weak moments that the real one lacks, so this one's may not be real.", "The moments vanish in a run with spin–orbit coupling, so the magnetic order that is given may exist only without it."]}, "run_times": {"this_property": ["Our DFT code, r²SCAN single point with density of states, 2 runs (4 atoms, 17×17×17 k-mesh for the density of states, spin-polarised): 30 s (9×9×9 k-mesh) and 1.7 min (14×14×14 k-mesh) on 4 vCPUs."]}}